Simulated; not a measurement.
{"fragment": "CH3C", "formula": "C2H3", "face": "δ-Ni₂Si(100)", "about": "Part of a network of reactions for the thermal atomic layer deposition of Ni2Si on itself. The slab was cut from the crystal at rev-vdW-DF2's lattice (a = 5.016, b = 3.715, c = 7.040 Å), and is 6.9 Å thick, with its lowest 44% of atoms held and Ni outermost. In rev-vdW-DF2 it had the lowest surface energy, by only 1 to 3%, of 57 endings of 9 low-index faces that aren't polar, each in its smallest cell, at chemical potentials midway between those of the film's equilibria with its two neighbouring solids. In rev-vdW-DF2's tests of this slab with Cl, CO and an adatom, a finer k-mesh than the energies' moved an energy of adsorption by up to 0.007 eV (0.5%), a wider cell (where the site was the same) by 0.009 eV (0.7%), and more held layers by 0.07 eV (5.0%), where the percentages are of those energies' mean size. The film is taken to be this form of the crystal, though it may grow in another, or be amorphous.", "method": "Plane-wave PAW DFT. rev-vdW-DF2 made the structures and vibrations, from starts that learned potentials proposed, and r²SCAN+rVV10, optB88-vdW and RPBE are single points on those structures. optB88-vdW is close kin to rev-vdW-DF2, so their agreement shows little, and RPBE has no dispersion, so it binds large fragments too weakly. A star marks what is adsorbed. Each fragment is alone in its cell on a clean face, where a film that grows is crowded and rough. Energies are electronic, with no zero-point energy unless they say so. The slab is Ni48Si24, with its lowest 32 atoms held, in a cell of 1.05 nm² by 22.5 Å, with a dipole correction. Its k-mesh is 2×2 shifted for structures and 3×3 for energies, which are extrapolated from a Gaussian smearing of 0.2 eV. Each energy had a search for lower electronic states. rev-vdW-DF2's also tested for a magnet, and the other methods have spin only where it found one. Free molecules and solids were relaxed in rev-vdW-DF2 too, in cells and meshes of their own, and each method has one cutoff for them and the slab. Atoms count as bonded within 1.22 times the sum of their covalent radii plus 0.1 Å, and hollows of different stacking aren't told apart. Wavenumbers are with the slab held still, so by the reduced mass the stretch of a bond to one of its atoms is too low, by up to about half where that atom is much the lighter.", "search": "The learned potential PET-MAD relaxed 40 starts, which were made by docking it at random sites. It then tried 16 changes to the lowest. Another learned potential relaxed 96 more starts. DFT relaxed 5 of the proposed structures.", "known_errors": ["Against 9 binding energies of H, O and small molecules on Ru, Rh and Ir, derived from measurements, the mean absolute error was 0.33 eV (29% of the mean size) in rev-vdW-DF2, 0.49 (43%) in r²SCAN+rVV10, 0.33 (29%) in optB88-vdW and 0.29 (25%) in RPBE. In rev-vdW-DF2, all of them were too strong. RPBE's error is mostly that of NH₃ and two alkanes, which it binds too weakly or not at all. In rev-vdW-DF2, 7 differences between them of over 0.2 eV (0.61 on average) were 25% off, and 100% had the right sign. So rev-vdW-DF2 missed our pass mark (0.2 eV and 25%, with differences under 50% off and 85% right in sign). Trends between faces are barely tested. No measured case had a halogen, a precursor or a large ligand, or was on Mo or a compound.", "A random 75 early fragments were searched again, about three times as hard and from another seed. In rev-vdW-DF2 that found a state over 0.1 eV lower (3% of a mean formation energy) in 6 of them, by at most 0.8 eV. The larger ones among them had had about 50 to 65 starts on PET-MAD, where later ones have 112."], "formation_energy_eV": {"reaction": "2 CH4(g) → CH3C* + 2.5 H2(g)", "rev-vdW-DF2": 2.02, "r²SCAN+rVV10": 2.04, "optB88-vdW": 2.13, "RPBE": 2.81, "range": "0.79 eV, 35% of their mean size (0.11 eV without RPBE)", "signs": "agree"}, "in_rev-vdW-DF2": {"bonded": "C to 3 Ni and 1 Si; C to 1 Ni", "bonds_to_the_slab_Å": {"C1–Ni(s)": [1.89, 1.95, 2.08], "C1–Si(s)": [1.9], "C2–Ni(s)": [2.26]}, "own_bonds_Å": {"C1–C2": 1.5, "C2–H3": 1.1, "C2–H4": 1.16, "C2–H5": 1.1}, "bader_charge_e": -0.93, "bader_charges_e": {"C1": -1.01, "C2": -0.0, "H3": 0.05, "H4": -0.02, "H5": 0.05}, "work_function_eV": {"clean": 4.95, "with_it": 4.45}, "d_band_centre_of_the_bonded_atoms_when_clean_eV": -1.52, "largest_move_of_a_slab_atom_Å": 0.27, "wavenumbers_cm-1": "138 188 315 348 391 523 951 970 1064 1302 1369 1450 2380 2950 3009", "poses_and_their_eV_above_it_on_the_structures_mesh": [["C to 3 Ni and 1 Si; C to 1 Ni", 0.0], ["C to 3 Ni and 1 Si", 0.15], ["C to 2 Ni and 1 Si", 0.2], ["C to 2 Ni and 1 Si", 0.34]], "structure_Å": "C1 0.00 0.00 0.53; C2 -0.59 0.23 1.89; H3 0.12 0.68 2.59; H4 -1.48 0.98 1.88; H5 -1.03 -0.69 2.31; Ni(s) -0.79 -0.81 -1.21; Si(s) 0.90 0.96 -0.84; Ni(s) -1.44 1.22 0.04; Ni(s) 1.24 -1.33 0.02"}, "run_times": ["a search for a fragment's poses with the learned potential PET-MAD (77 atoms): 143 s on 16 vCPUs (AMD EPYC).", "relaxations with a learned potential, and not DFT (77 atoms): 16 s on one shared H100.", "rev-vdW-DF2 relaxation of a slab, 6 runs (72 to 77 atoms): 23 to 114 s each on 16 vCPUs (AMD EPYC).", "rev-vdW-DF2 single point on a slab, with a search for lower electronic states, 3 runs (72 to 77 atoms): 21 to 200 s each on 16 vCPUs (AMD EPYC).", "r²SCAN+rVV10 single point on a slab, with a search for lower electronic states, 2 runs (72 to 77 atoms): 89 to 111 s each on 16 vCPUs (AMD EPYC).", "optB88-vdW single point on a slab, with a search for lower electronic states, 2 runs (72 to 77 atoms): 32 to 47 s each on 16 vCPUs (AMD EPYC).", "RPBE single point on a slab, with a search for lower electronic states, 2 runs (72 to 77 atoms): 26 to 34 s each on 16 vCPUs (AMD EPYC).", "rev-vdW-DF2 force constants of an adsorbate by finite differences in the DFT code (77 atoms): 417 s on 16 vCPUs (AMD EPYC)."]}